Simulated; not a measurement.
{"formula": "Mg6Sb2N", "space_group": "Fm-3m", "property": "orbital make-up of the electronic states", "method": {"name": "r²SCAN, with Löwdin's projections of the states", "program": "our DFT code", "known_error": "In our tests on 61 crystals, our DFT code and VASP agreed within 0.05 eV on a centre and 1 point on a share nine times in ten, but another choice of orbitals often changes a share by 10 to 60% of itself, and typically moves a centre by 0.1 eV, or by 0.3 for an early metal's d and 0.7 for a metal's p."}, "notes": ["Our DFT code projects the states on free atoms' orbitals, made orthogonal by Löwdin's method, and our own script averages over energy, so counts and shares are approximate.", "A shell's centre is the mean energy of the middle 80% of its filled states, over all its element's atoms, and its marks are the means around their 10% and 90% points. Its count includes its share of the bonds, so a formally empty shell has one too.", "What a shell has below the lowest energy that is counted, as in the 2s bands of N, O and F, is left out, so its count can be short.", "Energies are from the Fermi level, and states are counted down to −12 eV, or −17 for Sb 5s. A shell may have gaps between its marks, so its centre is a mean and needn't be a level. Weight in a distant band can pull a mark far out, and the centre too.", "Densities of states are of both spins, and are converged to about 5%, except beside narrow peaks and in dips. Those at the Fermi level are averaged over about 0.1 eV, so beside a steep edge they take in its tail.", "These states are calculated without spin–orbit coupling, which would split Sb 5p."], "caution": "Some of these results are doubtful; see the notes after them.", "values": {"filled_shells": {"Sb 5s": {"electrons_per_atom": 1.9, "centre_eV": -10.7, "lower_mark_eV": -11.5, "upper_mark_eV": -6.2}, "Sb 5p": {"electrons_per_atom": 4.8, "centre_eV": -4.11, "lower_mark_eV": -6.4, "upper_mark_eV": -2.2}, "N 2p": {"electrons_per_atom": 5.0, "centre_eV": -4.81, "lower_mark_eV": -6.4, "upper_mark_eV": -3.0}}, "states_at_the_fermi_level_per_eV_per_atom": 0.5, "mean_states_per_eV_per_atom_in_ranges_from_the_fermi_level": {"−1.5 to 0 eV": 0.084, "−0.3 to 0 eV": 0.24, "0 to 0.3 eV": 0.76, "0 to 1.5 eV": 0.47}, "shares_at_the_fermi_level_percent": {"Sb 5p": 9, "N 2p": 9, "Sb 5s": 3, "the rest": 79}, "states_at_the_fermi_level_per_eV_per_atom_of_its_element": {"Sb 5s": 0.058, "Sb 5p": 0.2, "N 2p": 0.4}}, "structure": {"cell": {"a": 8.866}, "sites": [["Mg", "24e", 0.2432, 0, 0], ["Sb", "8c", 0.25, 0.25, 0.25], ["N", "4a", 0, 0, 0]], "relaxed_in": "r²SCAN", "starting_structure": "a calculated one from the Alexandria database"}, "ground_state": {"method": "r²SCAN", "program": "our DFT code", "energy_above_hull_meV_per_atom": 112, "magnetic_order": "none"}, "notes_on_the_results": {"notes": ["Within 1.5 eV of the Fermi level the density of states, per eV and atom and averaged over about 0.1 eV, is highest (0.80) at +0.15 eV. It stays above half of that from −0.08 to +0.68 eV. Unaveraged, it is under 0.002, as in a gap or a very light band, from about −1.18 to −0.93 eV.", "The rest of the states lies in shells that aren't named, such as most elements' outer s, or in no orbital, as between the atoms. At the Fermi level it is so large that the named shells are a poor description. Most metals' empty p shells aren't projected on, so their neighbours' counts and shares take in part of that weight."]}, "run_times": {"this_property": ["Our DFT code, r²SCAN single point with density of states (9 atoms, 7×7×7 k-mesh, 13×13×13 k-mesh for the density of states): 16 s on 4 vCPUs (AMD EPYC)."]}}